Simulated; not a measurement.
{"formula": "Cu3TaTeSe3", "space_group": "R3m", "property": "piezoelectric response", "method": {"name": "r²SCAN, from the Berry phases and stresses of strained cells, the Born charges and the vibrations at Γ, at 0 K", "program": "dft", "known_error": "In our tests of r²SCAN on three crystals like wurtzite, d₃₃ was 2 to 20% from the measured one, and a soft crystal's coefficients, or those whose electrons' and atoms' parts largely cancel, can be much further off."}, "notes": ["The coefficients are the independent ones of one domain, in Voigt's notation, with x along a and y in the plane of a and b. e is for a held strain, and d for a free crystal. Both change sign in the inverted crystal.", "The values leave out spin–orbit coupling.", "The remaining notes are on the crystal's structure and ground state.", "r²SCAN puts Cu's and Ag's filled d levels too high, so such a compound's gap is typically 0.6 to 1.1 eV too narrow, and can close."], "structure": {"cell": {"a": 8.197, "c": 9.766}, "sites": [["Cu", "9b", 0.1654, 0.8346, 0], ["Ta", "3a", 0, 0, 0.1674], ["Te", "3a", 0, 0, 0.4388], ["Se", "9b", 0.1716, 0.8284, 0.7498]], "relaxed_in": "r²SCAN", "starting_structure": "a guess, made by putting other elements into another crystal's structure, and relaxing or resizing it with learned potentials"}, "values": {"largest_longitudinal_e_C_per_m2": 0.16, "largest_longitudinal_d_pC_per_N": 3.3, "largest_shear_d_pC_per_N": 5.5, "size_of_hydrostatic_d_pC_per_N": 1.6, "largest_longitudinal_g_mV_m_per_N": 50.4, "largest_thickness_coupling_k2_percent": 0.6, "largest_shear_thickness_coupling_k2_percent": 1.0, "largest_clamped_film_e31f_C_per_m2": 0.16, "largest_harvesting_figure_GPa": 0.38, "e_C_per_m2": {"e15": -0.06, "e22": -0.11, "e31": -0.11, "e33": 0.06}, "d_pC_per_N": {"d15": -2.7, "d22": -2.4, "d31": -1.9, "d33": 2.2}, "elastic_constants_GPa": {"C11": 66.0, "C12": 18.8, "C13": 24.7, "C33": 68.8, "C44": 27.8, "C14": 2.6}}, "ground_state": {"method": "r²SCAN", "program": "dft", "energy_above_hull_meV_per_atom": 0, "magnetic_order": "none"}, "notes_on_the_results": {"notes": ["The longitudinal e is largest in size along (x, y, z) = (0.00, 0.93, 0.37), at −0.16 C/m². Of that, +0.06 comes from the electrons with the atoms held, and −0.22 from the atoms' shifts, to which the vibration at 278 cm⁻¹ (60% Se and 34% Ta, by kinetic energy) gives −0.18.", "A plate's most nearly longitudinal thickness vibration has a coupling k² of up to 0.6%, with the plate's normal along (x, y, z) = (0.00, 0.94, 0.34). Along it, the static permittivity with the cell held is 7.3, and the stiffness against stretching is 66 GPa. A shear thickness vibration's k² is up to 1.0%, with the normal along a. Its motion is along (x, y, z) = (0.00, 0.90, −0.43), with an e of 0.12 C/m² in size and a stiffness at zero field of 22.3 GPa. The static permittivity along that normal is 7.3.", "In a film that its substrate holds in the plane, the transverse coefficient e₃₁,f, which is the charge on its faces for a stretch in the plane, is up to 0.16 C/m² in size, with the film's normal along (x, y, z) = (0.00, −0.44, 0.90). With that normal, e₃₁,f is −0.16 C/m² for a stretch along (x, y, z) = (1.00, 0.00, 0.00), against −0.02 for one across that. Of the −0.16, +0.05 comes from the electrons with the atoms held, and −0.21 from the atoms' shifts, to which the vibration at 261 cm⁻¹ (68% Se and 23% Ta, by kinetic energy) gives −0.18. The harvesting figure e₃₁,f²/ε is up to 0.38 GPa, with the normal along (x, y, z) = (0.00, −0.45, 0.89), where the film's relative permittivity is 7.4.", "In size, the largest longitudinal d is 3.3 pC/N, along (x, y, z) = (0.00, 0.94, 0.34). The largest voltage coefficient g of a plate with electrodes on its faces, which is d over the free crystal's permittivity, both along its normal, is 50.4 mV m/N, along (x, y, z) = (0.00, 0.94, 0.34). The largest shear coefficient of any cut is 5.5 pC/N in size, with the field along a, and the shear in a plane that contains the field. The hydrostatic coefficient, which is the polarisation that an equal pressure on all sides gives, is 1.6 pC/N in size. For a field along the polar axis, in whichever sense gives the larger result, the least of the three principal strain coefficients is −1.9 pC/N."]}, "run_times": {"this_property": ["r²SCAN DFPT Γ-point phonons, permittivity and Born charges with their ground state (8 atoms, 108 k-points, further k-points of its own for the field's response): 37 s on 16 vCPUs (AMD EPYC).", "r²SCAN single point with Berry-phase polarisation, 5 runs (8 atoms, 5×5×5 k-mesh): 14 to 23 s each on 4 vCPUs (AMD EPYC), summing to 98 s.", "Together these used 16 vCPU-minutes."]}}